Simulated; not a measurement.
{"formula": "C8H2N10O9", "space_group": "Fdd2", "property": "band gap", "method": {"name": "HSE06, without phonons or spin–orbit coupling, but for the values that name the coupling", "program": "dft", "known_error": ""}, "notes": ["Coordinates of k are in the reciprocal axes of the conventional cell."], "structure": {"cell": {"a": 17.323, "b": 30.244, "c": 5.036}, "sites": [["C", "16b", 0.0519, 0.0179, 0], ["C", "16b", 0.0501, 0.326, 0.63], ["C", "16b", 0.1188, 0.0397, 0.1114], ["C", "16b", 0.1231, 0.0678, 0.3363], ["H", "16b", 0.0211, 0.3463, 0.774], ["O", "8a", 0, 0, 0.168], ["O", "16b", 0.0027, 0.4128, 0.8724], ["O", "16b", 0.0776, 0.1099, 0.6755], ["O", "16b", 0.0897, 0.2122, 0.6844], ["O", "16b", 0.1053, 0.1794, 0.0672], ["N", "16b", 0.0146, 0.3039, 0.4328], ["N", "16b", 0.0341, 0.0117, 0.7526], ["N", "16b", 0.0617, 0.0893, 0.4724], ["N", "16b", 0.0694, 0.196, 0.8891], ["N", "16b", 0.0609, 0.2816, 0.2674]], "relaxed_in": "r²SCAN+rVV10", "starting_structure": "a measured one from the Crystallography Open Database"}, "values": {"band_gap_eV": 3.84, "gap_type": "indirect", "valence_top_at": "zone-boundary point k = (0, 1, 0)", "conduction_bottom_at": "zone-boundary point k = (0.5, 0.5, 0.5)", "least_direct_gap_eV": 3.87, "least_direct_gap_at": "zone-boundary point k = (0.5, 0.5, 0.5)", "band_gap_with_spin_orbit_eV": 3.84}, "ground_state": {"method": "r²SCAN+rVV10", "program": "dft", "energy_above_hull_meV_per_atom": 763, "band_gap_eV": 2.89, "magnetic_order": "none"}, "notes_on_the_results": {"notes": ["Spin–orbit coupling doesn't change the gap in r²SCAN on this structure, and so is taken not to change HSE06's."]}, "run_times": {"this_property": ["HSE06 single point (58 atoms, 24 k-points): 40 s on 32 vCPUs (AMD EPYC).", "r²SCAN single point, 2 runs (58 atoms): 20 s (20 k-points) and 45 s (80 k-points) on 16 vCPUs (Intel Xeon).", "r²SCAN single point with band energies, 3 runs (58 atoms, 20 k-points): from 15 s (bands at 10 k-points) to 45 s (bands at 40 k-points) on 16 vCPUs, summing to 90 s.", "r²SCAN+SOC single point with band energies (58 atoms, 20 k-points, with a search for the band edges over many further k-points): 4.0 min on 16 vCPUs (Intel Xeon).", "Together these used 2.1 vCPU-hours.", "Of these, the runs added for a study of the band edges with spin–orbit coupling (methods run: r²SCAN, r²SCAN+SOC) used 1.8 vCPU-hours.", "A calculation may also rest on runs that weren't added for it."]}}